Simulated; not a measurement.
{"formula": "CsSrMnS4", "space_group": "P2_1/m", "property": "magnetic ground state among collinear orders", "method": {"name": "r²SCAN+rVV10", "program": "dft", "known_error": "On insulators without a U in our tests, it told rightly whether a magnet has a net moment or is an antiferromagnet in 124 of 135, missed measured ordered moments by 0.4 μB on average, and gave an order to 9 of 22 that really have none. Its competing phases and elements may have used any of our builds. Put on one zero, their energies agreed within 0.13 meV per atom in nine of ten, but about one magnetic run in fifty ended in another state."}, "notes": ["The moments are spins alone, and a site's is that within a sphere whose radius is about 0.4 of its atom's shortest bond.", "Without a U, the gap in r²SCAN+rVV10 of a compound with moments on an open d shell can be several times too narrow."], "caution": "Some of these results are doubtful; see the notes after them.", "structure": {"cell": {"a": 6.279, "b": 6.713, "c": 9.732, "beta": 111.11}, "sites": [["Cs", "2e", 0.1719, 0.25, 0.4119], ["Sr", "2e", 0.2826, 0.25, 0.9719], ["Mn", "2e", 0.6689, 0.25, 0.8033], ["S", "2e", 0.8465, 0.25, 0.0342], ["S", "2e", 0.8864, 0.25, 0.6848], ["S", "4f", 0.4558, -0.0004, 0.7576]], "relaxed_in": "r²SCAN+rVV10", "starting_structure": "a calculated one from the Alexandria database"}, "values": {"magnetic_order": "ferromagnetic", "kind_of_order_is_decided_in_this_method": false, "net_moment_μB_per_formula_unit": 2.0, "magnetisation_T": 0.12, "site_moments_μB": {"Mn": 1.85}, "list_of_orders": [{"order": "parallel spins", "energy_meV_per_magnetic_atom": 0}, {"order": "spins opposed in none of the Mn–Mn pairs at 5.63 Å, none at 6.02 Å and all at 6.45 Å", "energy_meV_per_magnetic_atom": 0.8}, {"order": "spins opposed in half of the Mn–Mn pairs at 5.63 Å, half at 6.02 Å and half at 6.45 Å", "energy_meV_per_magnetic_atom": 2.2}, {"order": "spins opposed in 3/4 of the Mn–Mn pairs at 5.63 Å, 1/4 at 6.02 Å and 3/4 at 6.45 Å", "energy_meV_per_magnetic_atom": 3.3}, {"order": "spins opposed in all of the Mn–Mn pairs at 5.63 Å, none at 6.02 Å and none at 6.45 Å", "energy_meV_per_magnetic_atom": 4.0}]}, "ground_state": {"method": "r²SCAN+rVV10", "program": "dft", "energy_above_hull_meV_per_atom": 91}, "notes_on_the_results": {"notes": ["By their coarse meshes of k-points, the list's energies can be several meV off.", "The magnetic order is undecided, since the lowest states are too close to rank with confidence. One of them has opposed spins and no net moment, and the values are for another.", "This is the lowest state found from 17 collinear starts. The list's distances and energies, per Mn, are from rougher runs with fewer k-points, on the structure relaxed from parallel spins. With the full k-points, and relaxed only where that promised a gain, the best other state lies 0.9 meV per Mn higher. In the rougher runs, an opposed order at +3.3 meV per Mn has a gap in r²SCAN+rVV10 that is 0.32 eV wider than parallel spins'. The list leaves out further states, from +5.1 up."]}}